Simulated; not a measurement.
{"formula": "Mg8Au3Sn2", "space_group": "Cmmm", "property": "relaxed structure and formation energy", "method": {"name": "r²SCAN", "program": "dft", "known_error": "On alloys and other crystals with few anions or none in our tests, it missed measured formation enthalpies by 0.05 eV per atom and volumes by 1.5% on average. Its competing phases and elements may have used any of our builds. Put on one zero, their energies agreed within 0.13 meV per atom in nine of ten, but about one magnetic run in fifty ended in another state."}, "notes": ["A learned potential took the relaxation's first steps, and DFT finished it. No distortion of lower symmetry was looked for, except any that an order of spins or orbitals brings, so the crystal may be unstable against one.", "The values with spin–orbit coupling rest on a further run, with no atom moved. All the others leave it out.", "The hull is built from a list of measured and predicted phases of these elements, in the same method. Most of those were relaxed by a learned potential and then loosely by DFT, which in a few left the potential's cell as it was.", "In our tests the cohesive energies of 22 transition metals missed by 0.4 eV per atom on average, and a compound carries its elements' errors in proportion.", "The states at the Fermi level are averaged over about 0.1 eV.", "A label such as Mg1 counts that element's sites, in the structure's order.", "The formation energy is relative to hcp Mg, fcc Au and grey Sn.", "Our list of phases has no other structure of this formula, so none was compared.", "r²SCAN puts grey tin, the reference for Sn, about 0.1 eV per atom too far below white tin, the metal (against the real difference in Mehl et al., arXiv:2010.07168). So a metal's formation energy can be about 0.1 eV too high for each Sn atom, as our fit to measured intermetallics also finds, with a wide scatter. That changes its energy above the hull only where elemental Sn is a competing phase."], "structure": {"cell": {"a": 9.21, "b": 13.65, "c": 4.606}, "sites": [["Mg", "4i", 0, 0.1131, 0], ["Mg", "4i", 0, 0.3758, 0], ["Mg", "8q", 0.2485, 0.3808, 0.5], ["Au", "2c", 0.5, 0, 0.5], ["Au", "4g", 0.2535, 0, 0], ["Sn", "4j", 0, 0.2422, 0.5]], "relaxed_in": "r²SCAN", "before_relaxation": {"source": "a calculated one from the Alexandria database", "space_group": "Cmmm", "cell": {"a": 9.26, "b": 13.827, "c": 4.625}, "sites": [["Mg", "4i", 0, 0.114, 0], ["Mg", "4i", 0, 0.3754, 0], ["Mg", "8q", 0.2492, 0.3797, 0.5], ["Au", "2c", 0.5, 0, 0.5], ["Au", "4g", 0.2526, 0, 0], ["Sn", "4j", 0, 0.2432, 0.5]]}}, "values": {"formation_energy_eV_per_atom": -0.369, "energy_above_hull_meV_per_atom": 61, "cohesive_energy_eV_per_atom": 2.71, "band_gap_eV": 0.0, "states_at_fermi_level_per_eV_per_atom": 0.23, "unenhanced_sommerfeld_coefficient_mJ_per_K2_per_mol_of_atoms": 0.54, "density_g_per_cm3": 5.87, "volume_Å3_per_atom": 22.27, "magnetic_order": "none", "formation_energy_with_spin_orbit_eV_per_atom": -0.379, "band_gap_with_spin_orbit_eV": 0.0, "states_at_fermi_level_with_spin_orbit_per_eV_per_atom": 0.25, "dimensions_of_bonding": 3, "is_polar": false, "nearest_neighbours_Å": {"Mg–Au": 2.8, "Mg–Sn": 2.86}, "neighbours": {"Mg1": "2 Au at 2.80 Å, 2 Sn at 2.90 Å and 6 Mg (1 at 3.09, 4 at 3.27 and 1 at 3.59 Å)", "Mg2": "4 Au (2 at 2.83 and 2 at 2.86 Å), 2 Sn at 2.94 Å and 6 Mg (4 at 3.25, 1 at 3.39 and 1 at 3.59 Å)", "Mg3": "3 Au (1 at 2.81 and 2 at 2.82 Å), 2 Sn at 2.86 and 2.97 Å and 6 Mg (3 at 3.25, 2 at 3.27 and 1 at 3.57 Å)", "Au1": "8 Mg (4 at 2.81 and 4 at 2.86 Å) and 4 Au at 3.23 Å", "Au2": "8 Mg (2 at 2.80, 4 at 2.82 and 2 at 2.83 Å) and 2 Au at 3.23 Å", "Sn": "8 Mg at 2.86 to 2.97 Å [cube]"}, "shortest_distances_of_other_pairs_Å": {"Au–Sn": 3.52}, "lowest_mixture_of_other_formulas": [{"formula": "Mg5Au3", "space_group": "I4/mcm", "share_of_atoms": 0.538, "formation_energy_eV_per_atom": -0.542, "structure_is_from": "Alexandria"}, {"formula": "Mg2Sn", "space_group": "Fm-3m", "share_of_atoms": 0.375, "formation_energy_eV_per_atom": -0.26, "structure_is_from": "the Materials Project"}, {"formula": "MgAuSn", "space_group": "F-43m", "share_of_atoms": 0.086, "formation_energy_eV_per_atom": -0.473, "structure_is_from": "the Materials Project"}], "energy_above_that_mixture_meV_per_atom": 61}, "notes_on_the_results": {"notes": ["No moments survive from a start with parallel spins."]}, "run_times": {"relaxation_and_ground_state": ["The learned potential PET-MAD, first guess at the structure, which DFT may not use (13 atoms): 18 s on 4 vCPUs (AMD EPYC).", "r²SCAN single point, 3 runs (13 atoms): from 19 s (120 k-points, light settings) to 33 s (120 k-points, spin-polarised, light settings) on 4 vCPUs (Intel Xeon), summing to 74 s.", "r²SCAN single point (13 atoms, 324 k-points): 6 s on 16 vCPUs (AMD EPYC).", "r²SCAN relaxation, 2 runs (13 atoms): 8 s (128 k-points, 5 steps) and 26 s (324 k-points, 4 steps) on 16 vCPUs.", "r²SCAN single point with band energies (13 atoms, 144 k-points, bands at 150 k-points): 22 s on 16 vCPUs (Intel Xeon).", "r²SCAN single point with density of states (13 atoms, 105 k-points, 840-point k-mesh for the density of states): 8 s on 16 vCPUs (AMD EPYC).", "r²SCAN+SOC single point with density of states (13 atoms, 105 k-points, 840-point k-mesh for the density of states): 31 s on 16 vCPUs (AMD EPYC).", "Together these used 33 vCPU-minutes."]}}